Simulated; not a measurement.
{"formula": "Ti3O5", "space_group": "Cmc2_1", "property": "Bader charges", "method": {"name": "r²SCAN+U (U = 1.4 eV on Ti), with Bader's analysis of the density", "program": "our DFT code", "known_error": "In our tests on over 100 crystals, our DFT code's and VASP's mean charges of an element differed by 0.01 e in the median, and by about 0.3 e at most, in perchlorates, where our DFT code's match a calculation with all the electrons."}, "notes": ["Sites are numbered by element in the order of the structure's list, and are given only where an element's atoms differ by 0.05 e or more.", "A Bader charge is not an oxidation state: in a salt it's usually smaller, and in an alloy it also counts how the atoms share the space.", "Our own script averages the atoms' charges, and gives any maximum of the density on a bond between two like atoms of a non-metal or metalloid to those atoms.", "The remaining notes are on the crystal's structure and ground state.", "r²SCAN+U can choose the wrong magnetic order, or give one to a crystal that really has none.", "A U can give moments to a compound with one d electron that really has none, as it does the metal SrVO₃, and VO₂, whose ions really pair.", "With a U, an order of the d orbitals can distort a crystal far more than it really does."], "structure": {"cell": {"a": 3.784, "b": 9.983, "c": 10.021}, "sites": [["Ti", "4a", 0, 0.1309, 0], ["Ti", "4a", 0, 0.1354, 0.376], ["Ti", "4a", 0, 0.1947, 0.6881], ["O", "4a", 0, 0.0427, 0.5575], ["O", "4a", 0, 0.0556, 0.8215], ["O", "4a", 0, 0.2268, 0.1785], ["O", "4a", 0, 0.3122, 0.8702], ["O", "4a", 0, 0.3171, 0.5057]], "relaxed_in": "r²SCAN+U (U = 1.4 eV on Ti)", "starting_structure": "a calculated one from the Materials Project"}, "values": {"mean_charges_e": {"Ti": 2.17, "O": -1.3}, "charges_of_unlike_sites_e": {"Ti1": 2.35, "Ti2": 2.08, "Ti3": 2.08, "O1": -1.24, "O2": -1.26, "O3": -1.35, "O4": -1.35, "O5": -1.31}, "mean_basin_volumes_Å3": {"Ti": 7.9, "O": 14.2}}, "ground_state": {"method": "r²SCAN+U", "program": "our DFT code", "energy_above_hull_meV_per_atom": 0, "magnetic_order": "antiferromagnetic"}, "notes_on_the_results": {"notes": ["The remaining notes are on the crystal's structure and ground state.", "The crystal's relaxation began in space group Cmcm with 16 atoms in the primitive cell, and didn't keep that symmetry."]}, "run_times": {"this_property": ["Our DFT code, r²SCAN+U single point with Bader charges (32 atoms, 96 k-points, spin-polarised): 1.8 min on 16 vCPUs (Intel Xeon)."]}}